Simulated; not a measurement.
{"formula": "MgNiSn", "space_group": "P4/nmm", "property": "electric field gradients and quadrupole couplings", "method": {"name": "r²SCAN", "program": "our DFT code", "known_error": "In our tests on 74 crystals, 83 quadrupole couplings of various elements lay typically 10% from the measured ones, and within 25% four times in five, though small ones can be far off."}, "notes": ["The gradients are for atoms at rest. Vzz is the tensor's principal value of largest size. A coupling is the size of eQVzz/h, for the isotope's tabulated quadrupole moment Q (Stone, IAEA, INDC(NDS)-0833, 2021).", "Spin–orbit coupling is left out, which can move the gradients at and beside Sn. In our tests it moved some heavy elements' by next to nothing, and Bi's in Bi₂Se₃ by over half.", "The gradient at Ni is less sure than the known error says. In our repeats of gradients over 0.3 × 10²¹ V/m² that passed our other checks, our DFT code's and VASP's sizes differed by over a quarter at 17 of 48 sites of Ni and 12 of 44 of Ir, against 4% of all others."], "caution": "Some of these results are doubtful; see the notes after them.", "structure": {"origin_choice": 2, "cell": {"a": 4.229, "c": 6.188}, "sites": [["Mg", "2c", 0.25, 0.25, 0.2794], ["Ni", "2a", 0.75, 0.25, 0], ["Sn", "2c", 0.25, 0.25, 0.7564]], "relaxed_in": "r²SCAN", "starting_structure": "a calculated one from the Alexandria database"}, "values": {"sites": {"Mg": {"Vzz_1e21_V_per_m2": -0.32, "asymmetry": 0.0, "Vzz_axis": "along c (towards a neighbouring Sn)", "isotope": "25Mg", "quadrupole_coupling_size_MHz": 1.56, "highest_NQR_line_MHz": 0.469}, "Ni": {"Vzz_1e21_V_per_m2": 0.35, "asymmetry": 0.0, "isotope": "61Ni", "quadrupole_coupling_size_MHz": 1.38, "highest_NQR_line_MHz": 0.69}, "Sn": {"Vzz_1e21_V_per_m2": -2.66, "asymmetry": 0.0}}}, "ground_state": {"method": "r²SCAN", "program": "our DFT code", "energy_above_hull_meV_per_atom": 49, "magnetic_order": "none"}, "notes_on_the_results": {"notes": ["At Ni and Sn, a coarser mesh of k-points may change the gradient by up to a quarter, or by 0.04 × 10²¹ V/m² where it is small.", "The remaining notes are on the crystal's structure and ground state.", "The crystal lies 49 meV per atom above another structure of this formula, one from Alexandria in space group Pnma."]}, "run_times": {"this_property": ["Our DFT code, r²SCAN single point with electric field gradients (6 atoms, 3,528 k-points): 19 s on 16 vCPUs (Intel Xeon).", "Our DFT code, r²SCAN single point with electric field gradients (6 atoms, 1,694 k-points): 24 s on 4 vCPUs (Intel Xeon).", "Together these used 6.7 vCPU-minutes."]}}